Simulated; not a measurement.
{"formula": "Li8SiO6", "space_group": "P6_3cm", "property": "Seebeck coefficient against doping and temperature", "of": {"carriers": "holes"}, "method": {"name": "Boltzmann equation at a constant relaxation time, on r²SCAN's bands with spin–orbit coupling", "program": "The DFT code and BoltzTraP2 26.3.1", "known_error": "In our only tests with gaps over 1 eV in r²SCAN, on three oxides and TiCoSb, whose gaps reach 2.2 eV, it fell short of all 14 measured coefficients, typically by a third. Our checks add no k-points between the lines that a note describes, so a value can occasionally be off by several times what they show, above all where many bands cross near an edge, as in a supercell."}, "notes": ["Each mass is that of one parabolic band with as many holes and the same conductivity or Seebeck coefficient.", "The values without an axis are for grains of all orientations side by side.", "While one sign of carrier conducts, the coefficient depends on how the relaxation time changes with energy, and not on its length. The second set of values has scattering in proportion to the density of states, which in doped crystals missed measurements by more, nearly always falling short, and sometimes had the wrong sign.", "Doping only moves the Fermi level in the static crystal's bands, which is crude at 10²¹ per cm³. Phonon drag and polarons are left out, and whether the crystal can be so doped or so heated isn't calculated.", "The remaining notes are on the crystal's structure and ground state.", "The gap in r²SCAN is typically 20 to 30% too narrow, by our tests."], "caution": "Some of these results are doubtful; see the notes after them.", "values": {"net_doping_per_cm3": [1e+18, 1e+19, 1e+20, 1e+21], "seebeck_coefficient_microvolt_per_K": {"300 K": [795, 597, 399, 207], "600 K": [860, 662, 463, 266], "900 K": [891, 692, 494, 296]}, "seebeck_coefficient_with_scattering_by_density_of_states_microvolt_per_K": {"300 K": [733, 535, 340, 165], "600 K": [882, 684, 486, 298], "900 K": [921, 723, 524, 328]}, "seebeck_coefficient_by_axis_microvolt_per_K": {"a": {"300 K": [800, 602, 404, 211], "600 K": [865, 666, 468, 270], "900 K": [892, 694, 496, 297]}, "c": {"300 K": [null, null, null, null], "600 K": [null, null, null, null], "900 K": [null, null, null, null]}}, "conductivity_over_relaxation_time_1e18_per_ohm_m_s": {"300 K": [0.0033, 0.033, 0.33, 3.1], "600 K": [0.0024, 0.024, 0.24, 2.3], "900 K": [0.002, 0.02, 0.2, 2.0]}, "conductivity_over_relaxation_time_by_axis_1e18_per_ohm_m_s": {"a": {"300 K": [0.0041, 0.041, 0.4, 3.9], "600 K": [0.0031, 0.031, 0.31, 3.0], "900 K": [0.0027, 0.027, 0.26, 2.6]}, "c": {"300 K": [null, null, null, null], "600 K": [null, null, null, null], "900 K": [null, null, null, null]}}, "fermi_level_below_the_valence_band_top_eV": {"300 K": [-0.17, -0.11, -0.05, 0.02], "600 K": [-0.41, -0.29, -0.17, -0.04], "900 K": [-0.65, -0.48, -0.3, -0.11]}, "conductivity_mass_in_electron_masses": {"300 K": [8.6, 8.6, 8.6, 9.0], "600 K": [12, 12, 12, 12], "900 K": [14, 14, 14, 14]}, "seebeck_mass_in_electron_masses": {"300 K": [10, 10, 10, 10], "600 K": [8.6, 8.5, 8.5, 8.3], "900 K": [7.2, 7.2, 7.2, 7.1]}, "highest_power_factor_over_relaxation_time_1e10_W_per_m_K2_s": {"300 K": 13, "600 K": 16, "900 K": 17}, "doping_at_that_power_factor_per_cm3": {"300 K": 1e+21, "600 K": 1e+21, "900 K": 1e+21}, "seebeck_coefficient_at_that_power_factor_microvolt_per_K": {"300 K": 207, "600 K": 266, "900 K": 296}, "gap_of_these_bands_eV": 5.39}, "structure": {"cell": {"a": 5.389, "c": 10.572}, "sites": [["Li", "4b", "1/3", "2/3", 0], ["Li", "6c", 0.3087, 0, 0.1416], ["Li", "6c", 0.3931, 0, 0.7822], ["Si", "2a", 0, 0, 0.4122], ["O", "2a", 0, 0, 0.2545], ["O", "4b", "1/3", "2/3", 0.1921], ["O", "6c", 0.2887, 0, 0.9587]], "relaxed_in": "r²SCAN", "starting_structure": "a measured one from the Crystallography Open Database"}, "ground_state": {"method": "r²SCAN", "program": "dft", "energy_above_hull_meV_per_atom": 0, "magnetic_order": "none"}, "notes_on_the_results": {"notes": ["The holes are so heavy that they may hop rather than move in bands, which the calculation assumes.", "The bands have a gap of 5.39 eV, against a gap of 5.40 eV without spin–orbit coupling.", "Within 0.3 eV of their top, the valence bands have maxima at Γ (one valley), at Γ (one valley, 0.02 eV lower), at A (one valley, shared by 2 bands, 0.04 eV lower) and at Γ (one valley, 0.23 eV lower). Valleys with a barrier of under 15 meV between them count as one. Where two bands cross, the interpolation can make the crossing look like a valley.", "The sums count the calculated bands' states within 1.2 eV of the band edges, with BoltzTraP2's limit on the Fermi function's argument (fd._FD_XMAX) set to 60. For the second set, our script finds the mean squared velocity at each energy in bins of 0.005 meV, on up to eight randomly shifted k-meshes.", "BoltzTraP2 interpolated the bands from 108 k-points that symmetry leaves distinct, and misses further points near the edges by about 1 meV. The crystal's lattice planes lie up to 10.6 Å apart, so each k-point near a band edge was put on a line of 16 across the zone, at right angles to those planes. As a check, the sums were repeated with lines of half as many, and with a Fourier series that is smoother from one line to the next, each time with other random shifts. That changes the given tables of Seebeck coefficients and conductivities by 2% or less, with a coefficient's size taken as at least 86 μV/K and at most 500. Any that it changes by over 5%, or doesn't give, is null, as is an axis's coefficient wherever its conductivity is. So is any mass or power factor that rests on one, or itself changes by over 10%, or whose best doping isn't settled.", "The highest power factor is sought among the dopings of 10¹⁷ to 10²¹ per cm³ that give the coefficient the carriers' own sign, and leave the Fermi level within 0.5 eV of the gap. At 300, 600 and 900 K it is still rising at one of those limits."]}, "run_times": {"this_property": ["r²SCAN+SOC single point with band energies, 2 runs (30 atoms, 75 k-points): 23 s (bands at 34 k-points) and 25 s (bands at 24 k-points) on 16 vCPUs (AMD EPYC).", "r²SCAN+SOC single point with band energies (30 atoms, 75 k-points, bands at 76 k-points): 83 s on 16 vCPUs (Intel Xeon).", "BoltzTraP2, band interpolation and Boltzmann transport, 3 runs (30 atoms, 28 bands): from 71 s (60 irreducible k-points) to 82 s (108 irreducible k-points) on 4 vCPUs (Intel Xeon), summing to 3.9 min.", "BoltzTraP2, band interpolation and search for valleys (30 atoms, 28 bands, 38 irreducible k-points): 2 s on 4 vCPUs (AMD EPYC).", "Together these used 51 vCPU-minutes."]}}